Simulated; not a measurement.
{"formula": "Y2(CO3)3", "space_group": "I2_13", "property": "point defect", "of": {"defect": "Ca on Y's site"}, "method": {"name": "HSE06 supercell at one k-point, with the atoms held where r²SCAN left them after a search in PBEsol, and corrected for its size", "program": "VASP 6.6.1, with our DFT code for the band gap and the permittivities, and pydefect 0.10.1 for the correction", "known_error": "Only two deep acceptors' levels were checked, which were 0.06 and 0.13 eV deeper than measured; it binds localised holes less deeply than our study in r²SCAN, by up to 2 eV in the widest gaps."}, "notes": ["Only the nearest neighbours are listed, so longer bonds may be left out.", "The remaining notes are on the crystal's structure and ground state.", "The gap in r²SCAN is typically 20 to 30% too narrow, by our tests."], "caution": "Some of these results are doubtful; see the notes after them.", "values": {"host_band_gap_eV": 7.73, "stable_charges": [0, -1], "further_charges_may_be_stable": true, "transition_levels": [{"charges": "0/-1", "above_valence_band_eV": 1.05, "below_conduction_band_eV": 6.68}]}, "structure": {"cell": {"a": 9.12}, "sites": [["Y", "8a", 0.0281, 0.0281, 0.0281], ["C", "12b", 0.3371, 0, 0.25], ["O", "12b", 0.4778, 0, 0.25], ["O", "24c", 0.0032, 0.3723, 0.2694]], "relaxed_in": "r²SCAN", "starting_structure": "a guess, made by putting other elements into another crystal's structure, and relaxing or resizing it with learned potentials"}, "ground_state": {"method": "r²SCAN", "program": "our DFT code", "energy_above_hull_meV_per_atom": 0, "magnetic_order": "none"}, "notes_on_the_results": {"notes": ["Charges from +3 to −1 were calculated, in a supercell of 112 atoms whose images lie 12.9 Å apart. There, at one mean-value k-point, away from Γ, VASP relaxed 18 defect structures with PBEsol, and then, with r²SCAN, the best at each charge that the defect held. A relaxation stops, often at its first step in the second functional, once it is predicted to gain under 4 meV more in the first or 8 meV in the second, and that gain is counted. One that runs out of steps may have up to 50 meV left. The size correction (after Kumagai and Oba) uses a static permittivity of 7.4.", "VASP then ran HSE06 on two of the defect's structures and on the perfect cell, with the atoms held. Those are the states that were stable in r²SCAN or might become so, and the hybrid hasn't tested any other charge. The valence-band top is the perfect cell's highest level, moved by r²SCAN's step from its k-point to the true top, and the gap of 7.7 eV is HSE06's by our DFT code.", "As the Fermi level rises through the gap, the defect's charge goes from 0 to −1. (0/−1) lies 1.05 eV above the valence-band top and 6.68 eV below the conduction-band bottom. No positive state was found to be stable in the gap (but no starting structure put a second hole into the first one's distortion).", "Counting from the valence-band top, the study from r²SCAN's energies, in the same gap, has (0/−1) at 2.18 eV. That study's energy at a charge of 0 isn't plain r²SCAN's, whose self-interaction tends to spread a carrier. The trapped hole's energy is taken from its orbital, as calculated in the same structure without that carrier.", "At a charge of −1, it has 9 O at 2.40 to 2.64 Å and 3 C at 2.88 Å, where Y had 9 O at 2.35 to 2.55 Å and 3 C at 2.83 Å. At a charge of 0, with one unpaired electron and 60% of the atoms' spin on one O, it has 8 O at 2.35 to 2.67 Å and 2 C at 2.82 to 2.88 Å, where Y had 9 O at 2.35 to 2.55 Å and 3 C at 2.83 Å (of which 1 C is now 3.12 Å away and 1 O is now 3.25 Å away), and one O atom has moved 1.0 Å off its site.", "With self-interaction taken out, the study in r²SCAN traps a hole 2.18 eV from the valence-band top, at a charge of 0. Methods can differ by half an eV or more on such a carrier, even on one structure.", "HSE06 often makes so wide a gap too narrow, by a few tenths of an eV or, in the widest, by over 2 eV, so levels may lie further from one edge or both than is given, and one just inside the true gap may be missed."]}, "run_times": {"this_property": ["Our DFT code, r²SCAN single point (28 atoms, 3×3×3 k-mesh): 11 s on 4 vCPUs (AMD EPYC).", "Our DFT code, HSE06 single point with band energies (28 atoms, 3×3×3 k-mesh, bands at 3 k-points): 75 s on 16 vCPUs (AMD EPYC).", "Our DFT code, r²SCAN single point with band energies (28 atoms, 4×4×4 k-mesh, bands at 4 k-points): 17 s on 4 vCPUs (AMD EPYC).", "Our DFT code, r²SCAN DFPT Γ-point phonons, permittivity and Born charges with their ground state (28 atoms, 3×3×3 k-mesh, further k-points of its own for the field's response): 43 s on 16 vCPUs (AMD EPYC).", "pydefect, finite-size charge corrections, 32 runs: 1 to 3 s each on 4 vCPUs, summing to 70 s.", "Its runs, timed or not, include those on the perfect crystal, and the semilocal search for the defect's structures."]}}